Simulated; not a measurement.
{"formula": "C15H14O5", "space_group": "P2_1", "property": "band gap", "method": {"name": "HSE06, without phonons or spin–orbit coupling, but for the values that name the coupling", "program": "dft", "known_error": "In our tests on crystals of molecules or rare-gas atoms, HSE06's gap was 2 to 4.6 eV narrower than our G₀W₀'s and 3.8 narrower than one measured band gap, though 0.3 above one edge of absorption."}, "notes": ["Coordinates of k are in the reciprocal axes of the conventional cell."], "values": {"band_gap_eV": 4.18, "gap_type": "direct", "valence_top_at": "Γ", "conduction_bottom_at": "Γ", "least_direct_gap_eV": 4.18, "band_gap_with_spin_orbit_eV": 4.18}, "structure": {"cell": {"a": 9.709, "b": 6.066, "c": 11.378, "beta": 101}, "sites": [["C", "2a", 0.0526, 0, 0.1993], ["C", "2a", 0.0755, 0.214, 0.1794], ["C", "2a", 0.0848, 0.4403, 0.8703], ["C", "2a", 0.1322, 0.6484, 0.9377], ["C", "2a", 0.1482, 0.6252, 0.6188], ["C", "2a", 0.1469, 0.7527, 0.5171], ["C", "2a", 0.1938, 0.354, 0.2323], ["C", "2a", 0.2034, 0.7091, 0.732], ["C", "2a", 0.2004, 0.9663, 0.5279], ["C", "2a", 0.2118, 0.574, 0.8422], ["C", "2a", 0.2549, 0.9243, 0.7424], ["C", "2a", 0.2543, 0.0518, 0.6408], ["C", "2a", 0.3458, 0.4631, 0.8938], ["C", "2a", 0.4225, 0.3565, 0.345], ["C", "2a", 0.4269, 0.8739, 0.1329], ["H", "2a", 0.1075, 0.2767, 0.9068], ["H", "2a", 0.1052, 0.4598, 0.6104], ["H", "2a", 0.1244, 0.8889, 0.2536], ["H", "2a", 0.1036, 0.6849, 0.4296], ["H", "2a", 0.1818, 0.6577, 0.031], ["H", "2a", 0.1997, 0.0659, 0.4489], ["H", "2a", 0.2975, 0.99, 0.8307], ["H", "2a", 0.2971, 0.2175, 0.6499], ["H", "2a", 0.3715, 0.8747, 0.2071], ["H", "2a", 0.3695, 0.9698, 0.0582], ["H", "2a", 0.4003, 0.4757, 0.4109], ["H", "2a", 0.443, 0.706, 0.1045], ["H", "2a", 0.4606, 0.4414, 0.2734], ["H", "2a", 0.4988, 0.2347, 0.386], ["O", "2a", 0.0292, 0.8115, 0.9015], ["O", "2a", 0.1979, 0.5526, 0.2208], ["O", "2a", 0.2978, 0.2343, 0.2959], ["O", "2a", 0.3664, 0.365, 0.989], ["O", "2a", 0.4401, 0.479, 0.8227]], "relaxed_in": "r²SCAN+rVV10", "starting_structure": "a measured one from the Crystallography Open Database"}, "ground_state": {"method": "r²SCAN+rVV10", "program": "dft", "energy_above_hull_meV_per_atom": 266, "band_gap_eV": 3.27, "magnetic_order": "none"}, "notes_on_the_results": {"notes": ["The valence bands are as high at the zone-boundary point k = (0.5, 0, 0), to within 0.01 eV.", "Spin–orbit coupling doesn't change the gap in r²SCAN on this structure, and so is taken not to change HSE06's."]}, "run_times": {"this_property": ["HSE06 single point with band energies (68 atoms, 12 k-points, bands at 7 k-points): 97 s on 32 vCPUs (Intel Xeon).", "r²SCAN single point, 2 runs (68 atoms): 7 s (18 k-points) and 39 s (60 k-points) on 16 vCPUs.", "r²SCAN single point with band energies, 2 runs (68 atoms, 18 k-points): 39 s (bands at 25 k-points) and 46 s (bands at 48 k-points) on 16 vCPUs (Intel Xeon).", "r²SCAN+SOC single point with band energies (68 atoms, 18 k-points, with a search for the band edges over many further k-points): 6.0 min on 16 vCPUs (AMD EPYC).", "Together these used 3.0 vCPU-hours.", "Of these, the runs added for a study of the band edges with spin–orbit coupling (methods run: r²SCAN, r²SCAN+SOC) used 2.2 vCPU-hours.", "A calculation may also rest on runs that weren't added for it."]}}